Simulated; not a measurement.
{"formula": "C2H5Cl3O", "space_group": "Pca2_1", "property": "Bader charges", "method": {"name": "r²SCAN+rVV10, with Bader's analysis of the density", "program": "our DFT code", "known_error": "In our tests on over 100 crystals, our DFT code's and VASP's mean charges of an element differed by 0.01 e in the median, and by about 0.3 e at most, in perchlorates, where our DFT code's match a calculation with all the electrons."}, "notes": ["Sites are numbered by element in the order of the structure's list, and are given only where an element's atoms differ by 0.05 e or more.", "A Bader charge is not an oxidation state: in a salt it's usually smaller, and in an alloy it also counts how the atoms share the space.", "Our own script averages the atoms' charges, and gives any maximum of the density on a bond between two like atoms of a non-metal or metalloid to those atoms.", "The remaining notes are on the crystal's structure and ground state.", "In a crystal of molecules, the gap in r²SCAN+rVV10 was typically 35 to 45% narrower than by G₀W₀ in our tests."], "values": {"mean_charges_e": {"C": 0.42, "H": 0.19, "O": -1.2, "Cl": -0.19}, "charges_of_unlike_sites_e": {"C1": 0.36, "C2": 0.48, "H1": 0.04, "H2": 0.21, "H3": 0.03, "H4": 0.01, "H5": 0.64}, "mean_basin_volumes_Å3": {"C": 8.1, "H": 5.4, "O": 15.1, "Cl": 29.5}}, "structure": {"cell": {"a": 19.078, "b": 7.241, "c": 4.337}, "sites": [["C", "4a", 0.1129, 0.1993, 0], ["C", "4a", 0.1755, 0.7265, 0.2726], ["H", "4a", 0.155, 0.7002, 0.0423], ["H", "4a", 0.1372, 0.1371, 0.2012], ["H", "4a", 0.1316, 0.7273, 0.4348], ["H", "4a", 0.2113, 0.6145, 0.335], ["H", "4a", 0.2378, 0.9124, 0.4614], ["O", "4a", 0.2105, 0.9005, 0.2675], ["Cl", "4a", 0.0508, 0.366, 0.1204], ["Cl", "4a", 0.0721, 0.0213, 0.7867], ["Cl", "4a", 0.1807, 0.3022, 0.7779]], "relaxed_in": "r²SCAN+rVV10", "starting_structure": "a measured one from the Crystallography Open Database"}, "ground_state": {"method": "r²SCAN+rVV10", "program": "our DFT code", "energy_above_hull_meV_per_atom": 239, "magnetic_order": "none"}, "notes_on_the_results": {"notes": ["The remaining notes are on the crystal's structure and ground state.", "Its volume ends 8% smaller and its cell's c ends 7% shorter than in the measured structure from which it began. The calculation leaves out thermal and zero-point expansion."]}, "run_times": {"this_property": ["Our DFT code, r²SCAN+rVV10 single point with Bader charges (44 atoms, 60 k-points): 27 s on 16 vCPUs (AMD EPYC)."]}}